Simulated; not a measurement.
{"formula": "Y3Sc2S7", "space_group": "C2/m", "property": "relaxed structure and formation energy", "method": {"name": "r²SCAN", "program": "dft", "known_error": "On compounds other than oxides and halides in our tests, it missed measured formation enthalpies by 0.06 eV per atom and volumes by 1.6% on average. Its competing phases and elements may have used any of our builds. Put on one zero, their energies agreed within 0.13 meV per atom in nine of ten, but about one magnetic run in fifty ended in another state."}, "notes": ["A learned potential took the relaxation's first steps, and DFT finished it. No distortion of lower symmetry was looked for, except any that an order of spins or orbitals brings, so the crystal may be unstable against one.", "The hull is built from a list of measured and predicted phases of these elements, in the same method. Most of those were relaxed by a learned potential and then loosely by DFT, which in a few left the potential's cell as it was.", "In our tests the cohesive energies of 22 transition metals missed by 0.4 eV per atom on average, and a compound carries its elements' errors in proportion.", "The states at the Fermi level are averaged over about 0.1 eV.", "A label such as Y1 counts that element's sites, in the structure's order.", "The formation energy is relative to hcp Y (ferromagnetic in r²SCAN, unlike the real metal; the moments lower that metal by about 40 meV per Y atom), hcp Sc (ferromagnetic in r²SCAN, unlike the real metal; the moments lower that metal by about 40 meV per Sc atom) and orthorhombic S₈."], "values": {"formation_energy_eV_per_atom": -2.324, "energy_above_hull_meV_per_atom": 13, "cohesive_energy_eV_per_atom": 5.75, "band_gap_eV": 0.0, "states_at_fermi_level_per_eV_per_atom": 0.12, "unenhanced_sommerfeld_coefficient_mJ_per_K2_per_mol_of_atoms": 0.28, "density_g_per_cm3": 3.78, "volume_Å3_per_atom": 21.26, "magnetic_order": "none", "dimensions_of_bonding": 3, "is_polar": false, "nearest_neighbours_Å": {"Sc–S": 2.55, "Y–S": 2.68}, "neighbours": {"Y1": "6 S (2 at 2.68 and 4 at 2.70 Å) [YS₆ octahedron, angles 86 to 94°]", "Y2": "8 S (7 at 2.72 to 3.05 and 1 at 3.63 Å) [1 more S at 4.25 Å]", "Sc": "6 S at 2.55 to 2.67 Å [ScS₆ octahedron, angles 85 to 93°]", "S1": "4 Sc at 2.57 Å and 2 Y at 3.63 Å", "S2": "1 Sc at 2.55 Å and 3 Y (1 at 2.68 and 2 at 2.72 Å)", "S3": "3 Sc (1 at 2.62 and 2 at 2.67 Å) and 2 Y at 2.89 Å", "S4": "5 Y (2 at 2.70, 2 at 2.80 and 1 at 3.05 Å)"}, "shortest_distances_of_other_pairs_Å": {"Sc–Sc": 3.54, "Y–Y": 3.74, "Y–Sc": 3.96}, "lowest_mixture_of_other_formulas": [{"formula": "Y2S3", "space_group": "Ia-3", "share_of_atoms": 0.521, "formation_energy_eV_per_atom": -2.408, "structure_is_by_analogy": true}, {"formula": "Y2Sc3S7", "space_group": "C2/m", "share_of_atoms": 0.25, "formation_energy_eV_per_atom": -2.305, "structure_is_by_analogy": true}, {"formula": "Sc5S6", "space_group": "C2/m", "share_of_atoms": 0.229, "formation_energy_eV_per_atom": -2.213, "structure_is_from": "Alexandria"}], "energy_above_that_mixture_meV_per_atom": 13}, "structure": {"cell": {"a": 12.417, "b": 3.74, "c": 11.381, "beta": 105.16}, "sites": [["Y", "2a", 0, 0, 0], ["Y", "4i", 0.3037, 0, 0.2013], ["Sc", "4i", 0.1109, 0, 0.4292], ["S", "2d", 0, 0.5, 0.5], ["S", "4i", 0.0328, 0, 0.7764], ["S", "4i", 0.2638, 0, 0.6375], ["S", "4i", 0.338, 0, 0.9459]], "relaxed_in": "r²SCAN", "before_relaxation": {"source": "a calculated one from the Open Quantum Materials Database", "space_group": "C2/m", "cell": {"a": 12.435, "b": 3.741, "c": 11.378, "beta": 105.14}, "sites": [["Y", "2a", 0, 0, 0], ["Y", "4i", 0.3036, 0, 0.2008], ["Sc", "4i", 0.1114, 0, 0.429], ["S", "2d", 0, 0.5, 0.5], ["S", "4i", 0.0325, 0, 0.7761], ["S", "4i", 0.264, 0, 0.6386], ["S", "4i", 0.3374, 0, 0.9465]]}}, "notes_on_the_results": {"notes": ["Through its 6 S, Y1 shares edges with 8 Y, and corners with 4 Y (Y–S–Y 156°) and 2 Sc. Through its 8 S, Y2 shares faces with 2 Y, edges with 5 Y and 5 Sc, and corners with 3 Y and 2 Sc. Through its 6 S, Sc shares edges with 5 Y and 5 Sc, and corners with 3 Y and 2 Sc (Sc–S–Sc 180°).", "Another structure of this formula, one built by analogy with a form of Ho₃Sc₂S₇, in space group Cm, lies 7 meV per atom below the crystal. That structure has a formation energy of −2.331 eV per atom and 21.3 Å³ per atom, and is listed with 12 atoms in its primitive cell. On its own mesh of k-points, that structure's gap is zero in r²SCAN.", "The Y₂S₃ in the mixture lies 9 meV per atom below a measured form, which is in space group P2_1/m (COD 4030479).", "The relaxed crystal is itself among the listed phases, one built by analogy with a form of Dy₃Sc₂S₇.", "No lower state came from starting with parallel spins."]}, "run_times": {"relaxation_and_ground_state": ["The learned potential PET-MAD, first guess at the structure, which DFT may not use (12 atoms): 13 s on 4 vCPUs (Intel Xeon).", "r²SCAN single point, 2 runs (12 atoms): 16 s (120 k-points, light settings) and 22 s (36 k-points, spin-polarised) on 4 vCPUs (Intel Xeon).", "r²SCAN single point, 3 runs (12 atoms): from 5 s (120 k-points, spin-polarised, light settings) to 10 s (432 k-points) on 16 vCPUs (AMD EPYC), summing to 23 s.", "r²SCAN relaxation (12 atoms, 160 k-points, 5 steps): 10 s on 16 vCPUs (AMD EPYC).", "r²SCAN single point with band energies (12 atoms, 225 k-points, bands at 262 k-points): 11 s on 16 vCPUs (AMD EPYC).", "Together these used 15 vCPU-minutes."]}}